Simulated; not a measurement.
{"formula": "Mg2Ir", "space_group": "Cmcm", "property": "Bader charges", "method": {"name": "r²SCAN, with Bader's analysis of the density", "program": "our DFT code", "known_error": "In our tests on over 100 crystals, our DFT code's and VASP's mean charges of an element differed by 0.01 e in the median, and by about 0.3 e at most, in perchlorates, where our DFT code's match a calculation with all the electrons."}, "notes": ["Sites are numbered by element in the order of the structure's list, and are given only where an element's atoms differ by 0.05 e or more.", "A Bader charge is not an oxidation state: in a salt it's usually smaller, and in an alloy it also counts how the atoms share the space.", "Our own script averages the atoms' charges, and gives any maximum of the density on a bond between two like atoms of a non-metal or metalloid to those atoms.", "Electrons between the atoms, as in an electride, count as an atom's unless the density has a maximum there.", "The values leave out spin–orbit coupling."], "values": {"mean_charges_e": {"Mg": 1.54, "Ir": -3.08}, "charges_of_unlike_sites_e": {"Mg1": 1.57, "Mg2": 1.51}, "mean_basin_volumes_Å3": {"Mg": 5.7, "Ir": 36.7}}, "structure": {"cell": {"a": 3.143, "b": 13.766, "c": 4.452}, "sites": [["Mg", "4c", 0, 0.0601, 0.25], ["Mg", "4c", 0, 0.7367, 0.25], ["Ir", "4c", 0, 0.3935, 0.25]], "relaxed_in": "r²SCAN", "starting_structure": "a calculated one from the Open Quantum Materials Database"}, "ground_state": {"method": "r²SCAN", "program": "our DFT code", "energy_above_hull_meV_per_atom": 20, "magnetic_order": "none"}, "run_times": {"this_property": ["Our DFT code, r²SCAN single point with Bader charges (6 atoms, 972 k-points): 18 s on 4 vCPUs (AMD EPYC)."]}}